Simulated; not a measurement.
{"formula": "Rb2UPu2Se6", "space_group": "C2/m", "property": "a calculation that gave no result", "of": {"calculation": "a fit to the energies of spin orders", "settings": {"transition": "Curie"}}, "method": {"name": "a fit to the energies of spin orders, for the crystal as relaxed in r²SCAN+rVV10", "program": "The DFT code for the ground state"}, "notes": ["The remaining notes are on the crystal's structure and ground state.", "A partly filled 5f shell has several states in r²SCAN, and a calculation can end in one that is up to 0.1 eV per atom above the lowest, with another gap and another ranking of the magnetic orders.", "The ground state's moments on uranium and plutonium are the spins alone, without the orbital moments that spin–orbit coupling brings. The real moments on uranium and plutonium, and their order, may be quite different, or they may vanish.", "r²SCAN puts the filled 5f levels of uranium and plutonium too high and the empty ones too low, so the real gap may be much wider than r²SCAN's.", "r²SCAN+rVV10 can choose the wrong magnetic order, or give one to a crystal that really has none."], "caution": "The crystal's structure or ground state is in some doubt; see the notes after the results.", "structure": {"cell": {"a": 7.367, "b": 12.716, "c": 8.338, "beta": 107.24}, "sites": [["Rb", "4g", 0, 0.1699, 0], ["U", "2c", 0, 0, 0.5], ["Pu", "4h", 0, 0.3351, 0.5], ["Se", "4i", 0.2611, 0, 0.3037], ["Se", "8j", 0.228, 0.1623, 0.6936]], "relaxed_in": "r²SCAN+rVV10", "starting_structure": "a calculated one from the Alexandria database"}, "ground_state": {"method": "r²SCAN+rVV10", "program": "dft", "energy_above_hull_meV_per_atom": 8, "magnetic_order": "ferromagnetic", "kind_of_order_is_decided_in_this_method": false}, "notes_on_the_results": {"notes": ["The calculation in r²SCAN+rVV10 gave no ordering temperature. The couplings were to be fitted to the energies of collinear orders. 15 runs were made, in cells of up to 22 atoms, of which 2 are left out, for moments that changed their sizes or directions. The k-meshes have 24 to 48 points. That leaves too few to fix the couplings, so there are no values. Spins that turn over or change size with their order don't follow a Heisenberg model.", "The remaining notes are on the crystal's structure and ground state.", "The magnetic order is undecided, since the lowest states are too close to rank with confidence."]}, "run_times": {"this_calculation": ["r²SCAN+rVV10 single point, 15 runs (spin-polarised): from 76 s (11 atoms, 48 k-points) to 45 min (22 atoms, 32 k-points) on 16 vCPUs, summing to 2.2 h.", "r²SCAN+rVV10 single point, with its SCF unconverged, 2 runs (22 atoms, 32 k-points, spin-polarised): 4.0 to 5.2 min each on 16 vCPUs.", "Together these used 38 vCPU-hours."]}}